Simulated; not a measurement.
{"formula": "Y2ScZnN", "space_group": "P4/mmm", "property": "Bader charges", "method": {"name": "r²SCAN, with Bader's analysis of the density", "program": "our DFT code", "known_error": "In our tests on over 100 crystals, our DFT code's and VASP's mean charges of an element differed by 0.01 e in the median, and by about 0.3 e at most, in perchlorates, where our DFT code's match a calculation with all the electrons."}, "notes": ["A Bader charge is not an oxidation state: in a salt it's usually smaller, and in an alloy it also counts how the atoms share the space.", "Our own script averages the atoms' charges, and gives any maximum of the density on a bond between two like atoms of a non-metal or metalloid to those atoms.", "Electrons between the atoms, as in an electride, count as an atom's unless the density has a maximum there."], "structure": {"cell": {"a": 4.798, "c": 4.356}, "sites": [["Y", "2e", 0, 0.5, 0.5], ["Sc", "1a", 0, 0, 0], ["Zn", "1c", 0.5, 0.5, 0], ["N", "1b", 0, 0, 0.5]], "relaxed_in": "r²SCAN", "starting_structure": "a calculated one from the Alexandria database"}, "values": {"mean_charges_e": {"Y": 1.52, "Sc": 1.36, "Zn": -2.32, "N": -2.08}, "mean_basin_volumes_Å3": {"Y": 17.1, "Sc": 13.8, "Zn": 36.9, "N": 15.4}}, "ground_state": {"method": "r²SCAN", "program": "our DFT code", "energy_above_hull_meV_per_atom": 63, "magnetic_order": "none"}, "run_times": {"this_property": ["Our DFT code, r²SCAN single point with Bader charges (5 atoms, 864 k-points): 13 s on 4 vCPUs (AMD EPYC)."]}}